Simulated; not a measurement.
{"material": "amorphous Ge₂₅Si₉Se₅₀Te₁₆", "family": "selector and phase-change alloys", "design": {"base": "Se", "second": "Ge", "second_percent": 25, "third": "Si", "third_percent": 9, "fourth": "Te", "fourth_percent": 16}, "nominal_atomic_percent": {"Ge": 25.0, "Se": 50.0, "Si": 9.0, "Te": 16.0}, "method": "One cell of this glass, which learned potentials quenched from the melt and DFT then relaxed. One cell's values scatter about the glass's. The melts were cooled under a load, which was chosen to bring six trial glasses near their measured densities. So fast a quench leaves more disorder than a real glass has, and the composition may really crystallise or unmix. VASP then calculated the cells in r²SCAN+rVV10 at one k-point, without spin. A cell counts as relaxed if no force is over 0.15 eV/Å. A learned potential proposes how the ions follow a strain or a field, and directions in which it slides are pinned. That can leave one cell's modulus a fifth too high. The moduli are Voigt's averages, an upper bound. Neighbours are counted within 0.4 Å of the sum of their covalent radii but not across four-membered rings, and their means are over the atoms. The mean bond length averages each kind of bond's median. The formation energy is from the elements' crystals and molecules, whose runs had their own cutoff and k-meshes, with no correction. The electrons' responses are plain r²SCAN's. The spectrum is of independent electrons on a finer mesh, with the empty bands raised by HSE06's shift. Tauc's line is fitted where α is 100,000 to 400,000 per cm. The index is at 1550 nm, from that spectrum alone. The index leaves out the defects' absorption, below the Tauc gap or under 0.25 eV in r²SCAN. A nearly gapless cell's index can be a fifth from the others'.", "check_against_measurements": {"summary": "Against measurements on chalcogenide films and glasses, this method's mean error, and its root-mean-square error in a change, were: density 3% low and 4% (32 cases, and 1 with no value); Young's modulus 14% low and 20% (32 cases); index 7% high and 11% (18 cases); dielectric constant κ 4% high and 24% (8 cases, and 2 with no value); Tauc gap 22% low and 29% (27 cases). Over amorphous materials of all sorts, they were 1% high and 2% for 50 bond lengths, and 1% high and 13% for 53 coordination numbers. Between like materials the Tauc gap did no better than predicting no change. There were too few cases to judge dielectric constant κ. No formation energy or thermal conductivity was compared.", "properties": {"density": {"bar": "met", "least_change_taken_as_resolved": "10%"}, "Young's modulus": {"bar": "missed, with an error in a change of 20%, against a bar of 13% and 44% for predicting no change", "least_change_taken_as_resolved": "22%"}, "refractive index": {"bar": "missed, with an error in a change of 11%, against a bar of 3.5% and 22% for predicting no change", "least_change_taken_as_resolved": "13%"}, "mean bond length": {"bar": "missed, with an error in a change of 2.7% among films, against a bar of 2% and 22% for predicting no change", "least_change_taken_as_resolved": "4%"}, "mean coordination number": {"bar": "missed, with an error in a change of 13% (15% among films), against a bar of 10% and 69% for predicting no change", "least_change_taken_as_resolved": "17%"}}, "failed": {"Tauc gap, between like materials": "an error in a change of 29%, against a bar of 9% and 24% for predicting no change"}}, "atoms_in_the_cell": {"Ge": 25, "Se": 50, "Si": 9, "Te": 16}, "density_g_per_cm3": 4.422, "youngs_modulus_gpa": 22.092, "mean_coordination": 2.62, "mean_bond_length_angstrom": 2.423, "formation_energy_ev_per_atom": -0.201, "static_dielectric_constant": 10.831, "refractive_index": 2.747, "tauc_gap_ev": 1.333, "bulk_modulus_gpa": 15.786, "shear_modulus_gpa": 8.72, "electronic_dielectric_constant": 7.254, "hse06_gap_between_levels_at_gamma_ev": 1.584, "failures": [], "structure_from_the_learned_potential": {"cubic_cell_side_angstrom": 14.416, "positions_angstrom": {"Ge": [[13.965, 6.294, 8.51], [6.062, 3.555, 4.339], [5.876, 11.223, 0.845], [6.806, 4.243, 0.731], [11.743, 5.281, 3.783], [7.433, 1.604, 11.862], [6.74, 12.781, 9.793], [11.042, 13.386, 11.861], [6.511, 5.841, 12.203], [14.058, 2.852, 7.953], [6.689, 9.825, 11.911], [11.86, 6.117, 11.632], [2.688, 4.364, 9.92], [14.163, 7.604, 13.993], [2.642, 2.816, 2.856], [8.221, 12.516, 3.201], [9.708, 12.625, 6.225], [11.809, 8.385, 4.975], [9.19, 11.291, 12.994], [11.129, 11.235, 2.78], [4.78, 6.872, 4.61], [10.251, 4.361, 9.019], [2.67, 9.732, 0.278], [0.127, 5.426, 1.666], [13.236, 13.299, 0.427]], "Se": [[4.098, 11.345, 13.663], [0.887, 13.395, 13.656], [5.049, 10.64, 3.012], [1.069, 9.286, 12.949], [7.403, 9.646, 14.339], [10.28, 0.555, 7.093], [13.214, 13.95, 10.651], [13.348, 11.875, 7.414], [7.798, 5.058, 3.729], [7.947, 3.989, 10.973], [0.66, 5.392, 13.77], [11.5, 3.913, 12.497], [8.557, 2.325, 14.083], [1.428, 10.687, 2.06], [12.599, 4.12, 1.918], [10.45, 13.47, 3.356], [10.833, 3.32, 4.835], [6.799, 0.531, 8.805], [1.885, 5.041, 3.231], [12.388, 4.762, 7.599], [8.84, 5.484, 7.271], [8.56, 5.975, 13.953], [10.28, 6.637, 10.028], [5.122, 4.234, 13.385], [8.997, 10.223, 3.025], [7.439, 2.185, 5.703], [4.415, 4.704, 5.556], [5.038, 2.547, 2.466], [13.403, 6.577, 4.965], [10.838, 8.868, 7.125], [3.566, 13.851, 1.967], [1.516, 11.273, 10.18], [11.873, 7.741, 13.348], [9.804, 0.957, 10.806], [14.113, 13.972, 2.563], [12.818, 10.425, 4.268], [1.452, 2.74, 11.135], [6.97, 12.589, 12.131], [3.766, 14.21, 11.522], [4.816, 11.615, 8.994], [2.226, 0.109, 8.4], [14.107, 7.737, 1.934], [0.08, 8.459, 7.623], [4.514, 2.945, 9.345], [9.068, 9.482, 11.412], [1.764, 2.189, 0.737], [12.504, 10.168, 10.335], [8.922, 12.12, 8.932], [7.156, 13.238, 1.171], [14.132, 6.18, 10.852]], "Si": [[3.003, 1.42, 10.12], [1.488, 14.376, 1.194], [3.111, 11.877, 2.991], [12.69, 9.791, 8.09], [9.047, 0.01, 8.847], [13.734, 12.005, 9.686], [9.271, 4.12, 12.882], [3.05, 12.897, 9.776], [8.786, 4.039, 5.556]], "Te": [[2.226, 12.312, 5.307], [11.461, 0.501, 14.03], [3.403, 6.463, 11.259], [5.996, 7.0, 8.471], [7.107, 12.892, 5.437], [3.634, 7.32, 0.533], [2.454, 7.979, 4.788], [6.55, 8.149, 6.076], [12.165, 10.899, 0.419], [1.568, 4.873, 7.585], [3.614, 10.088, 6.161], [3.489, 8.137, 9.099], [10.121, 7.293, 3.345], [5.799, 7.07, 2.162], [2.139, 1.423, 4.996], [13.934, 2.161, 5.325]]}}, "structure_relaxed_by_dft": {"cubic_cell_side_angstrom": 14.465, "positions_angstrom": {"Ge": [[14.012, 6.357, 8.5], [6.097, 3.58, 4.342], [5.857, 11.233, 0.867], [6.848, 4.25, 0.695], [11.838, 5.298, 3.804], [7.467, 1.543, 11.878], [6.718, 12.853, 9.836], [11.06, 13.362, 11.946], [6.512, 5.838, 12.2], [14.059, 2.972, 7.961], [6.764, 9.897, 11.933], [11.897, 6.142, 11.632], [2.686, 4.38, 9.945], [14.24, 7.608, 14.008], [2.679, 2.853, 2.892], [8.18, 12.538, 3.241], [9.678, 12.684, 6.278], [11.866, 8.41, 5.009], [9.243, 11.378, 13.168], [11.12, 11.267, 2.828], [4.882, 6.931, 4.595], [10.278, 4.356, 9.06], [2.692, 9.748, 0.256], [0.163, 5.413, 1.64], [13.254, 13.333, 0.456]], "Se": [[4.11, 11.388, 13.7], [0.869, 13.465, 13.743], [5.038, 10.608, 3.038], [1.073, 9.321, 12.984], [7.427, 9.708, 14.369], [10.316, 0.565, 7.145], [13.265, 13.917, 10.824], [13.374, 11.953, 7.496], [7.824, 5.106, 3.753], [7.943, 3.955, 10.958], [0.653, 5.379, 13.782], [11.522, 3.94, 12.488], [8.611, 2.329, 14.089], [1.447, 10.659, 2.059], [12.708, 4.081, 1.97], [10.407, 13.5, 3.42], [10.876, 3.351, 4.859], [6.832, 0.566, 8.856], [1.999, 5.11, 3.126], [12.379, 4.914, 7.581], [8.868, 5.515, 7.301], [8.577, 5.985, 13.955], [10.25, 6.645, 10.092], [5.125, 4.23, 13.427], [8.983, 10.251, 3.072], [7.495, 2.204, 5.7], [4.483, 4.781, 5.575], [5.065, 2.568, 2.464], [13.488, 6.627, 4.959], [10.894, 8.864, 7.171], [3.545, 13.871, 2.019], [1.536, 11.296, 10.218], [11.959, 7.796, 13.322], [9.848, 0.915, 10.859], [14.118, 14.016, 2.594], [12.831, 10.485, 4.311], [1.433, 2.724, 11.124], [6.993, 12.686, 12.166], [3.805, 14.272, 11.499], [4.834, 11.638, 9.012], [2.197, 0.063, 8.408], [14.171, 7.725, 1.906], [0.089, 8.531, 7.614], [4.486, 2.943, 9.308], [9.169, 9.573, 11.556], [1.776, 2.181, 0.792], [12.567, 10.154, 10.372], [8.899, 12.143, 8.933], [7.116, 13.27, 1.216], [14.175, 6.157, 10.833]], "Si": [[2.987, 1.413, 10.099], [1.471, 14.418, 1.252], [3.098, 11.873, 3.021], [12.74, 9.836, 8.113], [9.074, 0.002, 8.887], [13.803, 12.017, 9.769], [9.277, 4.129, 12.862], [3.06, 12.927, 9.788], [8.821, 4.088, 5.581]], "Te": [[2.153, 12.258, 5.322], [11.451, 0.465, 14.107], [3.442, 6.481, 11.282], [6.025, 7.023, 8.446], [7.067, 12.955, 5.475], [3.741, 7.349, 0.439], [2.513, 7.922, 4.964], [6.603, 8.271, 6.119], [12.194, 10.908, 0.464], [1.587, 4.954, 7.606], [3.646, 10.113, 6.209], [3.523, 8.16, 9.136], [10.211, 7.295, 3.355], [5.873, 7.102, 2.113], [2.119, 1.449, 5.007], [14.004, 2.326, 5.318]]}}, "run_times": ["melt and quench on a learned NEP in LAMMPS, and an anneal on PET-MAD-S 1.6, 6 runs (100 atoms): 767 to 1,126 s each on 4 vCPUs (AMD EPYC, Intel Xeon).", "r²SCAN+rVV10 relaxation in VASP, 6 runs (100 atoms): 243 to 1,997 s each on 16 vCPUs (AMD EPYC, Intel Xeon).", "r²SCAN response to a field in VASP, 4 runs (100 atoms): 1,184 to 3,206 s each on 16 vCPUs (AMD EPYC, Intel Xeon).", "r²SCAN+rVV10 force constants in VASP, 4 runs (100 atoms): 632 to 848 s each on 16 vCPUs (AMD EPYC, Intel Xeon).", "r²SCAN+rVV10 elastic constants in VASP, 6 runs (100 atoms): 619 to 1,487 s each on 16 vCPUs (AMD EPYC, Intel Xeon).", "HSE06 levels in VASP, 4 runs (100 atoms): 158 to 228 s each on 16 vCPUs (AMD EPYC).", "r²SCAN optical spectrum in VASP, 4 runs (100 atoms): 408 to 918 s each on 16 vCPUs (AMD EPYC, Intel Xeon)."]}